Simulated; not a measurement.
{"formula": "La5Ag4", "space_group": "C2/m", "property": "Bader charges", "method": {"name": "r²SCAN, with Bader's analysis of the density", "program": "our DFT code", "known_error": "In our tests on over 100 crystals, our DFT code's and VASP's mean charges of an element differed by 0.01 e in the median, and by about 0.3 e at most, in perchlorates, where our DFT code's match a calculation with all the electrons."}, "notes": ["Sites are numbered by element in the order of the structure's list, and are given only where an element's atoms differ by 0.05 e or more.", "A Bader charge is not an oxidation state: in a salt it's usually smaller, and in an alloy it also counts how the atoms share the space.", "Our own script averages the atoms' charges, and gives any maximum of the density on a bond between two like atoms of a non-metal or metalloid to those atoms.", "Electrons between the atoms, as in an electride, count as an atom's unless the density has a maximum there.", "The remaining notes are on the crystal's structure and ground state.", "r²SCAN can give a metal moments that are too large, or that the real one lacks, and can choose the wrong order."], "structure": {"cell": {"a": 12.301, "b": 4.077, "c": 11.532, "beta": 109.39}, "sites": [["La", "2a", 0, 0, 0], ["La", "4i", 0.1147, 0, 0.3914], ["La", "4i", 0.239, 0, 0.829], ["Ag", "4i", 0.3939, 0, 0.3943], ["Ag", "4i", 0.4667, 0, 0.1824]], "relaxed_in": "r²SCAN", "starting_structure": "a calculated one from the Alexandria database"}, "values": {"mean_charges_e": {"La": 1.04, "Ag": -1.31}, "charges_of_unlike_sites_e": {"La1": 0.71, "La2": 1.22, "La3": 1.03, "Ag1": -1.17, "Ag2": -1.44}, "mean_basin_volumes_Å3": {"La": 29.5, "Ag": 31.3}}, "ground_state": {"method": "r²SCAN", "program": "our DFT code", "energy_above_hull_meV_per_atom": 41, "magnetic_order": "antiferromagnetic"}, "run_times": {"this_property": ["Our DFT code, r²SCAN single point with Bader charges (18 atoms, 192 k-points, spin-polarised): 2.6 min on 16 vCPUs (AMD EPYC)."]}}